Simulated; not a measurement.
{"material": "amorphous Ge₂₃Te₇₇", "family": "selector and phase-change alloys", "design": {"base": "Te", "second": "Ge", "second_percent": 23, "third": null, "third_percent": 0, "fourth": null, "fourth_percent": 0}, "nominal_atomic_percent": {"Ge": 23.0, "Te": 77.0}, "method": "One cell of this glass, which learned potentials quenched from the melt and DFT then relaxed. One cell's values scatter about the glass's. The melts were cooled under a load, which was chosen to bring six trial glasses near their measured densities. So fast a quench leaves more disorder than a real glass has, and the composition may really crystallise or unmix. VASP then calculated the cells in r²SCAN+rVV10 at one k-point, without spin. A cell counts as relaxed if no force is over 0.15 eV/Å. A learned potential proposes how the ions follow a strain or a field, and directions in which it slides are pinned. That can leave one cell's modulus a fifth too high. The moduli are Voigt's averages, an upper bound. Neighbours are counted within 0.4 Å of the sum of their covalent radii but not across four-membered rings, and their means are over the atoms. The mean bond length averages each kind of bond's median. The formation energy is from the elements' crystals and molecules, whose runs had their own cutoff and k-meshes, with no correction. The electrons' responses are plain r²SCAN's. The spectrum is of independent electrons on a finer mesh, with the empty bands raised by HSE06's shift. Tauc's line is fitted where α is 100,000 to 400,000 per cm. The index is at 1550 nm, from that spectrum alone. The index leaves out the defects' absorption, below the Tauc gap or under 0.25 eV in r²SCAN. A nearly gapless cell's index can be a fifth from the others'.", "check_against_measurements": {"summary": "Against measurements on chalcogenide films and glasses, this method's mean error, and its root-mean-square error in a change, were: density 3% low and 4% (32 cases, and 1 with no value); Young's modulus 14% low and 20% (32 cases); index 7% high and 11% (18 cases); dielectric constant κ 4% high and 24% (8 cases, and 2 with no value); Tauc gap 22% low and 29% (27 cases). Over amorphous materials of all sorts, they were 1% high and 2% for 50 bond lengths, and 1% high and 13% for 53 coordination numbers. Between like materials the Tauc gap did no better than predicting no change. There were too few cases to judge dielectric constant κ. No formation energy or thermal conductivity was compared.", "properties": {"density": {"bar": "met", "least_change_taken_as_resolved": "10%"}, "Young's modulus": {"bar": "missed, with an error in a change of 20%, against a bar of 13% and 44% for predicting no change", "least_change_taken_as_resolved": "22%"}, "refractive index": {"bar": "missed, with an error in a change of 11%, against a bar of 3.5% and 22% for predicting no change", "least_change_taken_as_resolved": "13%"}, "mean bond length": {"bar": "missed, with an error in a change of 2.7% among films, against a bar of 2% and 22% for predicting no change", "least_change_taken_as_resolved": "4%"}, "mean coordination number": {"bar": "missed, with an error in a change of 13% (15% among films), against a bar of 10% and 69% for predicting no change", "least_change_taken_as_resolved": "17%"}}, "failed": {"Tauc gap, between like materials": "an error in a change of 29%, against a bar of 9% and 24% for predicting no change"}}, "atoms_in_the_cell": {"Ge": 23, "Te": 77}, "density_g_per_cm3": 5.285, "youngs_modulus_gpa": 18.622, "mean_coordination": 2.48, "mean_bond_length_angstrom": 2.669, "formation_energy_ev_per_atom": 0.045, "bulk_modulus_gpa": 13.782, "shear_modulus_gpa": 7.304, "failures": [], "structure_from_the_learned_potential": {"cubic_cell_side_angstrom": 15.21, "positions_angstrom": {"Ge": [[0.682, 5.08, 11.027], [12.344, 12.517, 8.218], [3.496, 2.731, 2.405], [11.066, 4.69, 4.103], [2.041, 0.506, 4.868], [8.006, 6.898, 14.297], [10.182, 8.011, 14.613], [6.487, 8.636, 6.146], [7.943, 7.394, 9.505], [11.643, 1.402, 12.68], [1.017, 9.045, 3.695], [13.701, 14.083, 14.194], [5.95, 13.797, 11.975], [11.805, 4.336, 7.448], [5.929, 10.158, 13.12], [12.46, 5.2, 13.277], [7.347, 0.511, 9.016], [4.356, 4.073, 11.497], [3.353, 9.804, 0.737], [7.63, 0.069, 2.892], [2.068, 7.901, 7.387], [10.398, 4.876, 11.952], [2.938, 12.519, 13.569]], "Te": [[10.057, 9.797, 1.239], [1.131, 6.336, 0.933], [0.554, 11.44, 4.617], [5.045, 3.979, 14.022], [0.808, 2.651, 12.003], [3.04, 2.128, 10.446], [8.407, 13.103, 1.723], [2.593, 3.254, 15.208], [13.348, 2.915, 14.009], [5.589, 9.951, 8.214], [14.695, 8.453, 1.702], [3.473, 0.146, 2.743], [7.35, 0.741, 11.627], [6.57, 4.224, 10.102], [6.56, 7.738, 12.31], [0.258, 4.867, 8.482], [8.921, 7.893, 6.842], [2.538, 7.959, 14.288], [12.173, 6.906, 7.067], [9.563, 12.287, 4.1], [4.871, 14.129, 14.277], [5.949, 3.451, 2.837], [0.633, 14.93, 8.515], [5.115, 12.441, 4.407], [3.517, 10.318, 12.192], [10.391, 2.59, 10.694], [10.492, 6.863, 10.323], [13.191, 3.488, 9.459], [2.999, 6.296, 11.098], [3.972, 6.183, 7.979], [9.84, 0.329, 14.21], [10.49, 3.478, 1.882], [7.621, 11.771, 12.016], [12.674, 3.091, 5.375], [11.829, 10.609, 6.457], [2.526, 2.72, 6.126], [2.517, 13.948, 6.717], [8.677, 5.062, 5.212], [8.783, 7.535, 2.846], [14.81, 0.16, 3.96], [11.753, 6.163, 0.406], [0.293, 8.269, 9.235], [9.741, 0.495, 7.918], [8.779, 9.906, 8.86], [11.186, 11.534, 14.222], [3.099, 10.225, 6.896], [0.752, 0.079, 14.705], [6.726, 1.596, 0.982], [11.023, 9.261, 12.487], [1.866, 11.962, 0.656], [6.928, 10.245, 4.083], [6.544, 14.642, 5.221], [13.051, 11.464, 4.121], [5.851, 2.467, 8.081], [3.556, 9.052, 3.186], [13.971, 11.519, 14.697], [11.461, 14.394, 4.302], [12.973, 14.614, 11.724], [14.229, 6.759, 12.179], [10.031, 13.196, 9.173], [6.641, 6.786, 1.269], [0.716, 11.055, 9.063], [8.445, 4.444, 13.597], [15.011, 1.724, 1.713], [13.466, 11.452, 10.303], [13.495, 14.611, 7.09], [5.866, 10.475, 0.456], [12.198, 7.049, 4.271], [9.247, 3.75, 7.631], [9.67, 1.419, 3.956], [6.409, 13.386, 8.383], [2.075, 4.307, 3.917], [5.01, 6.608, 5.399], [4.183, 13.612, 10.03], [1.36, 13.761, 12.031], [11.883, 14.875, 0.709], [0.567, 7.151, 5.412]]}}, "structure_relaxed_by_dft": {"cubic_cell_side_angstrom": 15.343, "positions_angstrom": {"Ge": [[0.681, 5.166, 11.183], [12.529, 12.607, 8.07], [3.566, 2.814, 2.488], [11.094, 4.612, 4.22], [1.958, 0.569, 4.889], [8.102, 6.897, 14.487], [10.271, 8.051, 14.81], [6.518, 8.897, 6.292], [7.865, 7.445, 9.727], [11.691, 1.403, 12.829], [1.031, 9.136, 3.55], [13.895, 14.185, 14.202], [6.031, 13.88, 11.998], [11.965, 4.374, 7.58], [6.0, 10.182, 13.204], [12.578, 5.233, 13.368], [7.469, 0.489, 9.054], [4.393, 4.129, 11.768], [3.368, 9.851, 0.659], [7.717, 15.342, 2.843], [2.034, 8.021, 7.389], [10.473, 4.923, 12.099], [3.022, 12.599, 13.644]], "Te": [[10.069, 9.763, 1.381], [1.081, 6.38, 0.873], [0.655, 11.656, 4.154], [5.113, 4.191, 14.32], [0.739, 2.819, 12.364], [3.051, 2.07, 10.983], [8.607, 13.099, 1.86], [2.665, 3.287, 0.055], [13.275, 2.927, 14.295], [5.466, 10.133, 8.338], [14.749, 8.496, 1.627], [3.41, 0.213, 2.782], [7.607, 0.58, 11.678], [6.579, 4.233, 10.289], [6.566, 7.704, 12.524], [0.33, 4.809, 8.631], [8.944, 8.24, 7.083], [2.459, 8.011, 14.359], [12.287, 6.923, 7.078], [9.573, 12.484, 4.384], [4.957, 14.252, 14.298], [6.051, 3.386, 2.97], [0.601, 15.227, 8.553], [5.134, 12.655, 4.316], [3.599, 10.417, 12.253], [10.469, 2.62, 10.838], [10.446, 6.936, 10.511], [13.35, 3.522, 9.613], [3.032, 6.338, 11.195], [3.948, 6.28, 7.985], [9.988, 0.227, 14.416], [10.584, 3.292, 2.02], [7.713, 11.822, 12.117], [12.743, 3.062, 5.498], [12.783, 10.492, 6.536], [2.527, 2.765, 6.137], [2.44, 14.172, 6.78], [8.753, 4.99, 5.42], [8.862, 7.546, 2.868], [14.865, 0.332, 3.9], [11.91, 6.228, 0.373], [0.294, 8.354, 9.314], [9.817, 0.503, 7.832], [8.634, 9.988, 9.281], [11.304, 11.613, 14.419], [3.083, 10.357, 6.891], [0.842, 0.055, 14.638], [6.734, 1.596, 1.024], [11.058, 9.374, 12.711], [1.959, 12.09, 0.624], [6.931, 10.459, 4.162], [6.572, 14.822, 5.163], [13.23, 11.547, 4.058], [5.887, 2.472, 8.298], [3.582, 8.983, 3.073], [14.077, 11.634, 14.868], [11.557, 14.464, 4.33], [13.015, 14.773, 11.78], [14.365, 6.833, 12.358], [9.956, 13.046, 8.291], [6.688, 6.786, 1.285], [0.675, 11.139, 9.119], [8.54, 4.442, 13.77], [15.325, 1.743, 1.572], [13.548, 11.669, 10.294], [13.627, 14.822, 7.116], [5.893, 10.547, 0.394], [12.291, 6.931, 4.266], [9.395, 3.832, 7.859], [9.728, 1.383, 4.013], [6.452, 13.548, 8.381], [2.109, 4.395, 3.959], [5.097, 6.821, 5.489], [4.238, 13.791, 10.082], [1.471, 13.801, 12.033], [12.22, 15.209, 0.646], [0.441, 7.396, 5.404]]}}, "run_times": ["melt and quench on a learned NEP in LAMMPS, and an anneal on PET-MAD-S 1.6, 6 runs (100 atoms): 616 to 1,062 s each on 4 vCPUs (AMD EPYC, Intel Xeon).", "r²SCAN+rVV10 relaxation in VASP, 6 runs (100 atoms): 831 to 1,901 s each on 16 vCPUs (AMD EPYC, Intel Xeon).", "r²SCAN response to a field in VASP (100 atoms): 5,126 s on 16 vCPUs (AMD EPYC).", "r²SCAN+rVV10 force constants in VASP (100 atoms): 634 s on 16 vCPUs (Intel Xeon).", "r²SCAN+rVV10 elastic constants in VASP, 6 runs (100 atoms): 639 to 2,235 s each on 16 vCPUs (AMD EPYC, Intel Xeon).", "HSE06 levels in VASP, 4 runs (100 atoms): 131 to 230 s each on 16 vCPUs (AMD EPYC, Intel Xeon).", "r²SCAN optical spectrum in VASP, 4 runs (100 atoms): 498 to 763 s each on 16 vCPUs (AMD EPYC, Intel Xeon).", "r²SCAN response to a field in VASP, with no result, 3 runs: 98 to 4,733 s each on 16 vCPUs (AMD EPYC, Intel Xeon)."]}